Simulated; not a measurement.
{"formula": "V2FeIr9", "space_group": "P4/mmm", "property": "Mössbauer parameters", "of": {"nucleus": "193Ir"}, "method": {"name": "r²SCAN", "program": "dft", "known_error": "These runs use the DFT code's usual PAW data, as the ground state did."}, "notes": ["The hyperfine field rests on the calculated magnetic order, leaves out its orbital and dipolar parts, which can be as large, and isn't given as a value. It has hardly been tested at this nucleus, and may be several times off.", "Spin–orbit coupling is left out, which can move the gradients at and beside Ir. In our tests it moved some heavy elements' by next to nothing, and Bi's in Bi₂Se₃ by over half.", "The gradients are those of the magnetic state, whose order, uneven filling of the orbitals or slight distortion can give a site a gradient or an asymmetry that the structure's symmetry forbids.", "A range runs over a site's atoms, which the magnetic state makes differ.", "The remaining notes are on the crystal's structure and ground state.", "r²SCAN puts the magnetic metals Cr, Fe and Co too low in energy beside many of their compounds, so one that has been made can seem unstable, most of all where that element is among its competing phases.", "r²SCAN can give a metal moments that are too large, or that the real one lacks, and can choose the wrong order."], "values": {"sites": {"Ir1": {"isomer_shift_mm_per_s": 0.27, "quadrupole_splitting_mm_per_s": -0.68, "Vzz_1e21_V_per_m2": -4.42, "asymmetry": 0.0, "Vzz_axis": "along c", "contact_hyperfine_field_T": null}, "Ir2": {"isomer_shift_mm_per_s": 0.69, "quadrupole_splitting_mm_per_s": {"from": -0.75, "to": -0.72}, "Vzz_1e21_V_per_m2": {"from": -4.84, "to": -4.67}, "asymmetry": {"from": 0.02, "to": 0.04}, "Vzz_axis": "at right angles to c", "contact_hyperfine_field_T": null}, "Ir3": {"isomer_shift_mm_per_s": 0.77, "quadrupole_splitting_mm_per_s": -0.88, "Vzz_1e21_V_per_m2": -5.7, "asymmetry": 0.05, "Vzz_axis": "along c", "contact_hyperfine_field_T": null}, "Ir4": {"isomer_shift_mm_per_s": {"from": 0.59, "to": 0.62}, "quadrupole_splitting_mm_per_s": {"from": -0.88, "to": -0.81}, "Vzz_1e21_V_per_m2": {"from": -5.71, "to": -5.25}, "asymmetry": {"from": 0.05, "to": 0.08}, "Vzz_axis": "at right angles to c", "contact_hyperfine_field_T": null}}, "mean_isomer_shift_mm_per_s": 0.62}, "structure": {"cell": {"a": 3.807, "c": 11.447}, "sites": [["V", "2g", 0, 0, 0.3298], ["Fe", "1a", 0, 0, 0], ["Ir", "1c", 0.5, 0.5, 0], ["Ir", "2e", 0, 0.5, 0.5], ["Ir", "2h", 0.5, 0.5, 0.3346], ["Ir", "4i", 0, 0.5, 0.1702]], "relaxed_in": "r²SCAN", "starting_structure": "a calculated one from the Alexandria database"}, "ground_state": {"method": "r²SCAN", "program": "dft", "energy_above_hull_meV_per_atom": 8, "magnetic_order": "antiferromagnetic"}, "notes_on_the_results": {"notes": ["The parameters are for atoms at rest. Velocities are for the γ ray of 73 keV. The splitting has the sign of eQVzz, for the ground level's tabulated quadrupole moment Q of +751 mb (Stone, IAEA, INDC(NDS)-0833, 2021). A site's number counts its element's sites in the structure's order.", "At Ir1 the calculation gives a contact hyperfine field of zero.", "At Ir2 the calculation gives a contact hyperfine field of zero.", "At Ir3 the calculation gives a contact hyperfine field of zero.", "At Ir4 the calculation gives a contact hyperfine field of size 0.0 to 7.3 T.", "By Löwdin's projections in the DFT code, Ir2's d orbitals hold 7.89 electrons, and dxy + dx²−y² − (dxz + dyz)/2 − dz² is +0.05, with z along the axis of Vzz; Ir3's d orbitals hold 7.88 electrons, and dxy + dx²−y² − (dxz + dyz)/2 − dz² is +0.03, with z along the axis of Vzz; Ir4's d orbitals hold 7.91 electrons, and dxy + dx²−y² − (dxz + dyz)/2 − dz² is +0.05, with z along the axis of Vzz. These counts move charge from anions to cations, so they compare only between sites with like neighbours, and to about 0.03 electron. A positive imbalance makes Vzz more positive, but uneven p orbitals, which aren't counted, often outweigh it.", "The isomer shift is against Ir metal, from the density at the nucleus by a straight line that is fitted to the measured shifts of 7 sites. So few sites make the known error itself unsure, and five of them are complex ions, which we calculated in salts of our own choice."]}, "run_times": {"this_property": ["r²SCAN single point with electric field gradients (24 atoms, 576 k-points, spin-polarised): 5.3 min on 16 vCPUs (Intel Xeon).", "r²SCAN single point with electric field gradients on a coarser k-mesh as a check (24 atoms, 320 k-points, spin-polarised): 1.8 min on 16 vCPUs (Intel Xeon).", "r²SCAN single point (24 atoms, 400 k-points, spin-polarised): 2.1 min on 16 vCPUs (AMD EPYC).", "Together these used 2.4 vCPU-hours."]}}